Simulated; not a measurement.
{"formula": "NaZn(CO3)(OH)", "space_group": "Pc", "property": "band gap under pressure", "method": {"name": "r²SCAN, from cells of slightly less and more volume with the shape and atoms relaxed, at 0 K", "program": "dft", "known_error": "In our tests of r²SCAN on nine mostly stiff crystals without moments, the gap's dE/d ln V was on average 1.0 eV from the measured one and its dE/dP 7 meV per GPa, though a soft crystal's error per GPa can be many times that."}, "notes": ["The remaining notes are on the crystal's structure and ground state.", "The gap in r²SCAN is typically 20 to 30% too narrow, by our tests."], "structure": {"cell": {"a": 3.36, "b": 5.452, "c": 9.245, "beta": 98.29}, "sites": [["Na", "2a", 0, 0.1647, 0], ["Zn", "2a", 0.4215, 0.3421, 0.3855], ["H", "2a", 0.8173, 0.0871, 0.2593], ["C", "2a", 0.4619, 0.2862, 0.6756], ["O", "2a", 0.3901, 0.4725, 0.5891], ["O", "2a", 0.4553, 0.313, 0.8143], ["O", "2a", 0.5397, 0.0774, 0.6235], ["O", "2a", 0.907, 0.1859, 0.3466]], "relaxed_in": "r²SCAN", "starting_structure": "a calculated one from the Open Quantum Materials Database"}, "values": {"gap_slope_with_pressure_meV_per_GPa": 68.8, "gap_slope_with_log_volume_eV": -3.98, "least_direct_gap_slope_with_log_volume_eV": -3.98, "hydrostatic_bulk_modulus_GPa": 57.8}, "ground_state": {"method": "r²SCAN", "program": "dft", "energy_above_hull_meV_per_atom": 0, "band_gap_eV": 4.26, "magnetic_order": "none"}, "notes_on_the_results": {"notes": ["With 2% less and more volume (steps of 0.02 in ln V), and the shape and atoms relaxed, the pressure changes by +1.21 and −1.10 GPa, which is a bulk modulus of 57.8 GPa. Each 1% of volume changes a by 0.35%, b by 0.35% and c by 0.29%, and the angles too.", "The r²SCAN gap changes by +79 meV when squeezed and by −80 meV when stretched, so dE/d ln V is −3.98 eV and dE/dP is 68.8 meV per GPa.", "The gap stays direct, so the least direct gap has nearly the same slope."]}, "run_times": {"this_property": ["r²SCAN relaxation in a fixed cell, 7 runs (16 atoms, 240 k-points): from 19 s (2 steps) to 37 s (6 steps) on 16 vCPUs (AMD EPYC), summing to 3.2 min.", "r²SCAN single point with band energies, 3 runs (16 atoms, 60 k-points, bands at 60 k-points): 17 to 26 s each on 4 vCPUs (AMD EPYC), summing to 69 s.", "Together these used 55 vCPU-minutes."]}}